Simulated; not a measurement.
{"formula": "La2RhAs2", "space_group": "P6_3/mmc", "property": "Bader charges", "method": {"name": "r²SCAN+rVV10, with Bader's analysis of the density", "program": "our DFT code", "known_error": "In our tests on over 100 crystals, our DFT code's and VASP's mean charges of an element differed by 0.01 e in the median, and by about 0.3 e at most, in perchlorates, where our DFT code's match a calculation with all the electrons."}, "notes": ["Sites are numbered by element in the order of the structure's list, and are given only where an element's atoms differ by 0.05 e or more.", "A Bader charge is not an oxidation state: in a salt it's usually smaller, and in an alloy it also counts how the atoms share the space.", "Our own script averages the atoms' charges, and gives any maximum of the density on a bond between two like atoms of a non-metal or metalloid to those atoms.", "Electrons between the atoms, as in an electride, count as an atom's unless the density has a maximum there."], "structure": {"cell": {"a": 4.274, "c": 15.662}, "sites": [["La", "4f", "1/3", "2/3", 0.6167], ["Rh", "2b", 0, 0, 0.25], ["As", "2a", 0, 0, 0], ["As", "2c", "1/3", "2/3", 0.25]], "relaxed_in": "r²SCAN+rVV10", "starting_structure": "a calculated one, made by putting other elements into a structure from the Materials Project or the Crystallography Open Database and relaxing it with the learned potential PET-OMat"}, "values": {"mean_charges_e": {"La": 1.64, "Rh": -0.74, "As": -1.26}, "charges_of_unlike_sites_e": {"As1": -1.67, "As2": -0.86}, "mean_basin_volumes_Å3": {"La": 22.3, "Rh": 21.5, "As": 29.0}}, "ground_state": {"method": "r²SCAN+rVV10", "program": "our DFT code", "energy_above_hull_meV_per_atom": 50, "magnetic_order": "none"}, "run_times": {"this_property": ["Our DFT code, r²SCAN+rVV10 single point with Bader charges (10 atoms, 576 k-points): 42 s on 4 vCPUs (AMD EPYC)."]}}